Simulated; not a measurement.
{"formula": "GaSnBrCl2", "space_group": "P2_1/m", "property": "relaxed structure and formation energy", "method": {"name": "r²SCAN+rVV10", "program": "dft", "known_error": "On crystals of molecules or chains in our tests, it missed measured formation enthalpies by 0.07 eV per atom and volumes by 3% on average. Its competing phases and elements may have used any of our builds. Put on one zero, their energies agreed within 0.13 meV per atom in nine of ten, but about one magnetic run in fifty ended in another state."}, "notes": ["The values with spin–orbit coupling rest on a further run, with no atom moved. All the others leave it out.", "The hull is built from a list of measured and predicted phases of these elements, in the same method. Most of those were relaxed by a learned potential and then loosely by DFT, which in a few left the potential's cell as it was.", "A label such as Cl1 counts that element's sites, in the structure's order.", "Our list of phases has no other structure of this formula, so none was compared.", "The gap of a halide in r²SCAN+rVV10 is typically 25 to 35% too narrow, by our tests."], "structure": {"cell": {"a": 8.065, "b": 4.109, "c": 10.173, "beta": 105.63}, "sites": [["Ga", "2e", 0.2254, 0.25, 0.5051], ["Sn", "2e", 0.745, 0.25, 0.0331], ["Br", "2e", 0.1827, 0.25, 0.1433], ["Cl", "2e", 0.4391, 0.25, 0.8526], ["Cl", "2e", 0.8936, 0.25, 0.3683]], "relaxed_in": "r²SCAN+rVV10", "before_relaxation": {"source": "a calculated one from the Alexandria database", "space_group": "P2_1/m", "cell": {"a": 8.243, "b": 4.37, "c": 10.09, "beta": 102.79}, "sites": [["Ga", "2e", 0.2053, 0.25, 0.4774], ["Sn", "2e", 0.7361, 0.25, 0.037], ["Br", "2e", 0.173, 0.25, 0.1289], ["Cl", "2e", 0.4462, 0.25, 0.8537], ["Cl", "2e", 0.8773, 0.25, 0.3756]]}}, "values": {"formation_energy_eV_per_atom": -0.87, "energy_above_hull_meV_per_atom": 136, "cohesive_energy_eV_per_atom": 2.99, "band_gap_eV": 3.01, "gap_is_direct": false, "least_direct_gap_eV": 3.09, "density_g_per_cm3": 3.47, "volume_Å3_per_atom": 32.47, "magnetic_order": "none", "formation_energy_with_spin_orbit_eV_per_atom": -0.863, "band_gap_with_spin_orbit_eV": 2.95, "least_direct_gap_with_spin_orbit_eV": 3.03, "dimensions_of_bonding": 1, "is_polar": false, "nearest_neighbours_Å": {"Sn–Cl": 2.65, "Ga–Cl": 2.66, "Sn–Br": 2.89}, "neighbours": {"Ga": "3 Cl (1 at 2.66 and 2 at 2.73 Å) [distorted GaCl₃ trigonal pyramid]", "Sn": "4 Cl (1 at 2.65, 2 at 2.95 and 1 at 3.30 Å) and 3 Br (2 at 2.89 and 1 at 3.40 Å)", "Br": "3 Sn (2 at 2.89 and 1 at 3.40 Å, the nearest two 91° apart)", "Cl1": "3 Sn (1 at 2.65 and 2 at 2.95 Å)", "Cl2": "3 Ga (1 at 2.66 and 2 at 2.73 Å) and 1 Sn at 3.30 Å"}, "lowest_mixture_of_other_formulas": [{"formula": "GaCl2", "space_group": "C2/m", "share_of_atoms": 0.4, "formation_energy_eV_per_atom": -1.258, "structure_is_by_analogy": true}, {"formula": "SnBrCl", "space_group": "Pnma", "share_of_atoms": 0.3, "formation_energy_eV_per_atom": -1.038, "structure_is_from": "OQMD"}, {"formula": "Ga2Br3Cl", "space_group": "Cc", "share_of_atoms": 0.2, "formation_energy_eV_per_atom": -0.957, "structure_is_from": "our own calculations"}, {"formula": "Sn", "share_of_atoms": 0.1}], "energy_above_that_mixture_meV_per_atom": 136}, "notes_on_the_results": {"notes": ["DFT reaches this structure both by itself and after a learned potential has taken the relaxation's first steps. No distortion of lower symmetry was looked for, except any that an order of spins or orbitals brings, so the crystal may be unstable against one.", "Through its 3 Cl, Ga shares edges with 2 Ga, and corners with 2 Ga (Ga–Cl–Ga 98°) and 3 Sn. Through its 3 Br and 4 Cl, Sn shares edges with 6 Sn, and corners with 3 Ga.", "The strongest bonds, judged by their lengths, form chains, and the shortest contact between those is Sn–Cl at 3.30 Å.", "The formation energy is relative to α-Ga, grey Sn, solid Br₂ and Cl₂ molecules.", "The GaCl₂ in the mixture lies 30 meV per atom below a measured form, which is in space group Pnna (COD 2107309).", "No moments survive from a start with parallel spins.", "The band gap is indirect, from the zone-boundary point k = (0.5, 0, 0) to the zone-boundary point k = (0, 0, 0.5). The least direct gap lies at the zone-boundary point k = (0, 0, 0.5). Here k is in the reciprocal axes of the conventional cell."]}, "run_times": {"relaxation_and_ground_state": ["The learned potential PET-MAD, first guess at the structure, which DFT may not use (10 atoms): 16 s on 4 vCPUs (Intel Xeon).", "r²SCAN+rVV10 single point, 3 runs (10 atoms): from 6 s (18 k-points) to 12 s (30 k-points, spin-polarised) on 4 vCPUs, summing to 25 s.", "r²SCAN+rVV10 relaxation, 2 runs (10 atoms): 5 s (120 k-points, 2 steps) and 10 s (30 k-points, 10 steps) on 16 vCPUs (Intel Xeon).", "r²SCAN+rVV10 relaxation, 2 runs (10 atoms, 18 k-points): 7 s (5 steps) and 15 s (8 steps) on 4 vCPUs.", "r²SCAN+rVV10 single point with band energies, 2 runs (10 atoms, 30 k-points): 7 s (bands at 40 k-points) and 12 s (bands at 89 k-points) on 16 vCPUs (Intel Xeon).", "r²SCAN+rVV10+SOC single point with band energies (10 atoms, 18 k-points, bands at 12 k-points): 8 s on 16 vCPUs (Intel Xeon).", "Together these used 15 vCPU-minutes."]}}